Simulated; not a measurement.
{"formula": "CsSnI3", "space_group": "Pnma", "property": "Bader charges", "method": {"name": "r²SCAN+rVV10, with Bader's analysis of the density", "program": "our DFT code", "known_error": "In our tests on over 100 crystals, our DFT code's and VASP's mean charges of an element differed by 0.01 e in the median, and by about 0.3 e at most, in perchlorates, where our DFT code's match a calculation with all the electrons."}, "notes": ["Sites are numbered by element in the order of the structure's list, and are given only where an element's atoms differ by 0.05 e or more.", "A Bader charge is not an oxidation state: in a salt it's usually smaller, and in an alloy it also counts how the atoms share the space.", "Our own script averages the atoms' charges, and gives any maximum of the density on a bond between two like atoms of a non-metal or metalloid to those atoms.", "The values leave out spin–orbit coupling.", "The remaining notes are on the crystal's structure and ground state.", "The gap of a halide in r²SCAN+rVV10 is typically 25 to 35% too narrow, by our tests.", "With spin–orbit coupling a gap in r²SCAN+rVV10 is usually too narrow, so it needn't be nearer the real one than the gap without."], "caution": "The crystal's structure or ground state is in some doubt; see the notes after the results.", "structure": {"cell": {"a": 10.393, "b": 4.711, "c": 17.707}, "sites": [["Cs", "4c", 0.0856, 0.25, 0.1694], ["Sn", "4c", 0.3442, 0.25, 0.9383], ["I", "4c", 0.204, 0.25, 0.791], ["I", "4c", 0.3349, 0.25, 0.4993], ["I", "4c", 0.4678, 0.25, 0.1183]], "relaxed_in": "r²SCAN+rVV10", "starting_structure": "a measured one from the Crystallography Open Database"}, "values": {"mean_charges_e": {"Cs": 0.82, "Sn": 0.98, "I": -0.6}, "charges_of_unlike_sites_e": {"I1": -0.63, "I2": -0.6, "I3": -0.57}, "mean_basin_volumes_Å3": {"Cs": 39.2, "Sn": 25.8, "I": 50.6}}, "ground_state": {"method": "r²SCAN+rVV10", "program": "our DFT code", "energy_above_hull_meV_per_atom": 0, "magnetic_order": "none"}, "notes_on_the_results": {"notes": ["The remaining notes are on the crystal's structure and ground state.", "The ground state's band edges weren't searched for again with spin–orbit coupling, so its gap with that may be too wide."]}, "run_times": {"this_property": ["Our DFT code, r²SCAN+rVV10 single point with Bader charges (20 atoms, 48 k-points): 33 s on 16 vCPUs (AMD EPYC)."]}}